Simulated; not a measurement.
{"material": "amorphous Ge₅₀Sb₁₃Si₇S₃₀", "nominal_atomic_percent": {"Ge": 50.0, "S": 30.0, "Sb": 13.0, "Si": 7.0}, "how_its_cells_were_made": "A learned potential (a NEP) cooled 6 melts of about 100 atoms (starting temperature 1200 K) at 0.7 K/ps, under 0.3 GPa, and another, PET-MAD, annealed them. VASP, in r²SCAN+rVV10 without spin, then relaxed each glass's atoms and volume at 0 K. The melts were cooled under a load, which was chosen to bring six trial glasses near their measured densities. So fast a quench leaves more disorder than a real glass has, and the composition may really crystallise or unmix.", "cell": "Number 1 of 6. One cell's values scatter about the glass's.", "atoms_in_the_cell": {"Ge": 48, "S": 29, "Sb": 12, "Si": 7}, "structure": {"method": "A learned potential's quench, last relaxed in r²SCAN+rVV10 by our DFT code.", "cubic_cell_side_angstrom": 13.309, "positions_angstrom": {"Ge": [[11.48, 12.88, 13.22], [4.49, 7.2, 11.13], [2.28, 10.3, 10.15], [9.29, 1.98, 1.74], [8.11, 1.67, 7.58], [6.08, 2.16, 6.21], [12.99, 11.09, 3.25], [2.4, 2.06, 0.05], [4.55, 3.39, 7.82], [7.13, 3.82, 4.7], [1.19, 5.45, 11.2], [9.82, 12.85, 1.77], [4.61, 11.82, 12.72], [7.47, 13.01, 10.57], [7.41, 12.24, 1.6], [7.04, 11.57, 12.54], [6.29, 7.58, 12.75], [12.24, 1.83, 12.49], [3.45, 12.4, 10.69], [5.9, 3.94, 0.87], [12.11, 2.32, 7.39], [9.11, 1.56, 10.74], [7.6, 7.35, 4.6], [10.62, 3.43, 3.24], [7.46, 5.73, 0.49], [8.62, 12.65, 8.41], [5.64, 5.88, 4.67], [11.32, 0.64, 9.78], [9.32, 5.12, 12.23], [1.69, 6.86, 6.23], [13.04, 2.94, 3.38], [7.14, 9.92, 2.24], [4.36, 0.66, 0.47], [10.79, 5.63, 2.22], [9.88, 2.76, 12.8], [2.45, 5.88, 1.8], [4.36, 2.51, 10.26], [3.59, 4.87, 11.33], [5.64, 12.98, 5.6], [3.52, 4.23, 0.41], [5.27, 8.57, 1.39], [0.48, 8.7, 2.62], [7.0, 2.59, 2.57], [2.7, 8.68, 12.06], [8.65, 6.79, 2.37], [2.5, 8.4, 4.28], [9.61, 4.3, 5.43], [4.21, 7.1, 3.01]], "S": [[10.68, 6.09, 9.68], [9.97, 2.08, 6.23], [0.87, 6.74, 9.34], [11.2, 5.97, 0.07], [10.09, 10.12, 5.46], [10.81, 12.54, 8.0], [11.96, 8.71, 11.35], [3.03, 9.45, 8.2], [3.59, 10.35, 4.68], [0.25, 11.13, 9.48], [0.18, 10.86, 5.49], [11.19, 12.47, 3.52], [9.36, 9.25, 9.06], [8.24, 3.12, 9.33], [8.48, 7.19, 6.68], [13.23, 11.34, 13.14], [11.99, 8.31, 7.49], [2.76, 13.16, 6.25], [3.15, 2.64, 4.01], [8.07, 12.89, 4.77], [7.32, 10.98, 7.47], [12.39, 4.63, 7.03], [10.64, 11.97, 11.25], [0.3, 2.19, 1.1], [6.76, 9.58, 4.52], [13.08, 3.83, 10.41], [1.45, 12.54, 2.93], [13.31, 1.62, 5.29], [2.31, 2.89, 7.49]], "Sb": [[3.23, 10.15, 0.89], [0.85, 7.25, 0.11], [5.12, 8.21, 8.69], [1.08, 5.22, 4.01], [12.16, 7.06, 3.96], [4.24, 6.02, 6.96], [9.53, 9.13, 1.51], [6.14, 2.11, 12.3], [5.28, 0.08, 9.02], [5.51, 0.42, 2.82], [1.95, 1.34, 10.79], [8.31, 9.21, 12.2]], "Si": [[1.99, 11.74, 4.83], [8.14, 10.96, 5.54], [2.18, 1.85, 5.63], [11.14, 8.15, 9.45], [12.57, 5.34, 9.0], [12.44, 10.78, 11.24], [9.92, 8.72, 7.05]]}}, "density": {"method": "The volume that VASP's r²SCAN+rVV10 gave after the learned potential's quench.", "known_error": "It was about 4% under the measured density in 32 chalcogenide glasses and films.", "g_per_cm3": 4.28}, "thermal_conductivity": {"method": "Calculated by the harmonic theory of Allen and Feldman, in r²SCAN+rVV10 without spin, by our plane-wave PAW DFT code. That relaxed the cell's atoms again at its volume, to 0.003 eV/Å, and found its force constants by perturbation theory, at 300 eV and Γ. They were interpolated to 4×4×4 wavevectors. The long-ranged forces of the Born charges are left out in this cell, where the filled and empty levels at that k-point, which may be a defect's, lie within 0.5 eV, and the levels there are smeared by 0.05 eV. A mode's diffusivity sums its couplings to the others by the heat flux, and we gave that sum's delta function a Gaussian's standard deviation of 0.6 meV, which is four spacings of the lower half of the modes. The modes have Bose–Einstein statistics, and the structure is frozen at every temperature. Anharmonicity, the long free paths of sound waves, any electrons' heat and a film's interfaces are left out.", "known_error": "It usually reads low, and it failed its check on changes. For about 35 chalcogenide glasses and films at room temperature, it gave a median of about 0.75 of the measured value, and 0.6 to 1.15 for eight in ten. Most bulk selenides read about 0.7, as did Ge₂Sb₂Te₅, the best-measured film, while one laboratory's films and two Te-rich glasses mostly read high. It followed the changes among bulk Ge–Ga–Se glasses, but among like tellurides it did worse than assuming none. Other temperatures are unchecked, and many such glasses soften or crystallise below 600 K.", "at_300_k_w_per_m_k": 0.233, "along_x_y_and_z_at_300_k_w_per_m_k": [0.236, 0.244, 0.218], "by_temperature_w_per_m_k": {"100 K": 0.199, "150 K": 0.218, "200 K": 0.226, "250 K": 0.23, "300 K": 0.233, "400 K": 0.235, "500 K": 0.237, "600 K": 0.237}}, "run_times": ["r²SCAN+rVV10 relaxation, perturbation theory and Allen–Feldman sums in our DFT code (96 atoms): 565 s on 16 vCPUs (AMD EPYC)."]}